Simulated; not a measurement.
{"formula": "SmOs2", "space_group": "P6_3/mmc", "property": "Bader charges", "method": {"name": "r²SCAN, with Bader's analysis of the density", "program": "our DFT code", "known_error": "In our tests on ten compounds of lanthanides with 4f in the core, our DFT code's charge on the lanthanide was 0.03 to 0.08 e higher than VASP's, and no other element's differed by more."}, "notes": ["A Bader charge is not an oxidation state: in a salt it's usually smaller, and in an alloy it also counts how the atoms share the space.", "Our own script averages the atoms' charges, and gives any maximum of the density on a bond between two like atoms of a non-metal or metalloid to those atoms.", "Electrons between the atoms, as in an electride, count as an atom's unless the density has a maximum there.", "The values leave out spin–orbit coupling.", "The remaining notes are on the crystal's structure and ground state.", "Sm is calculated as trivalent, with its 4f electrons held in the core, so their moment and levels are left out. Its PAW file is pslibrary's, regenerated with an added f projector that was set by agreement with VASP.", "The ground state's values with spin–orbit coupling are our DFT code's without it, plus the changes that VASP finds in r²SCAN, since our DFT code can't add it with our PAW files that hold 4f electrons in the core."], "caution": "The crystal's structure or ground state is in some doubt; see the notes after the results.", "structure": {"cell": {"a": 5.298, "c": 9.058}, "sites": [["Sm", "4f", "1/3", "2/3", 0.065], ["Os", "2a", 0, 0, 0], ["Os", "6h", 0.83, 0.66, 0.25]], "relaxed_in": "r²SCAN", "starting_structure": "a calculated one from the Materials Project"}, "values": {"mean_charges_e": {"Sm": 1.5, "Os": -0.75}, "mean_basin_volumes_Å3": {"Sm": 16.2, "Os": 19.4}}, "ground_state": {"method": "r²SCAN", "program": "our DFT code", "energy_above_hull_meV_per_atom": 0, "magnetic_order_without_4f_moments": "none"}, "notes_on_the_results": {"notes": ["The remaining notes are on the crystal's structure and ground state.", "Learned potentials relaxed some other structures of this formula and put them higher, and DFT didn't calculate them, so one may still be lower."]}, "run_times": {"this_property": ["Our DFT code, r²SCAN single point with Bader charges (12 atoms, 600 k-points): 41 s on 4 vCPUs (AMD EPYC)."]}}